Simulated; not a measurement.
{"film": "amorphous In–Ga–Zn oxide (In:Ga:Zn = 1:4:1)", "defect": "one H in an oxygen vacancy", "method": "Plane-wave PAW DFT in VASP 6.6.1, with the potentials In_d, Ga_d_GW, Zn, O and H, at 450 eV, in a periodic amorphous cell of about 72 metal atoms, made self-consistent at the one k-point (¼, ¼, ¼). Each run begins with a rough one in PBEsol, which in a charged cell gives a BRMIX warning, as it starts from neutral atoms. Every run is a single point at a structure that r²SCAN relaxed in our DFT code, in a cell that a learned potential had quenched. A defect's structure is a minimum from a search about one site. It needn't be the lowest there, nor its charge the stable one. The cell has one defect for about 100 O, and a uniform background cancels any charge. Its O are matched to the perfect film's by the least movement, which also names any vacant site, and a distance from the defect is from the nearest of that site and its H. r²SCAN and LAK are meta-GGAs, and HSE06 is a screened hybrid. A quadrupole coupling, as NMR sees it, is C_Q = eQV_zz/h, where V_zz is the largest principal value in size of the electric field gradient at the nucleus, with the atoms at rest and no spin. η is that tensor's asymmetry, from 0 to 1, and near 1 the sign of C_Q means little. Q is 2.85783 for ²H, −25.58 for ¹⁷O, 772 for ¹¹⁵In, 107 for ⁷¹Ga and 122 for ⁶⁷Zn, in mb (Pyykkö, Mol. Phys. 116, 1328, 2018), the last good to 8%. The cores are frozen, so their polarisation is left out. The atoms described are any H, any hydroxyl's O, the nearest metal to any H on metal and, where electrons are trapped, the nearby metal or pair of metals whose spheres gain most s electrons in r²SCAN. Beside an H, those must also match the metals that hold the electrons in our DFT code. If that leaves no O or no metal, the most changed one is added, which is that within 4 Å whose 1s level the defect moves most, up or down. In, Ga and Zn count as bonded to O within 2.65, 2.35 and 2.5 Å, and to H within 2.45, 2.2 and 2.25, and H to O within 1.3.", "film's_making": "The film is modelled by 8 cubic, periodic and stoichiometric cells of 174 atoms, with no surface and no hydrogen of their own. A learned potential cooled each from a melt, at 10 K/ps from 1,900 to 700 K, at no pressure. r²SCAN relaxed the cells to zero pressure, though a cube keeps a shear stress of about 1 GPa, and aged them: it put a vacancy (neutral, and +2) or a proton at each O, or a hydride beside each metal atom, relaxed, undid that and relaxed again, and kept any form that was over 0.04 eV lower with no O–O or metal–metal bond. A wider search can still find lower ones. A sputtered or ALD film isn't made so, and its structure may differ.", "known_errors": "Against PySCF's r²SCAN with all electrons in 11 small molecules, the gradients at In, Ga and Zn were on average 10 to 12% too small with the usual potentials, and 2 to 4% with semicore ones, which free the next s and p shells. With either they were about 4% too small at O, and 3% too large at H. In four cells of amorphous InGaZnO₄, semicore potentials raised In's by 10%, Ga's by 9% and Zn's by 4%. No value here is corrected for that. In five defects' cells with the usual potentials, a cutoff of 600 eV or four k-points moved an element's in r²SCAN by under 1% on average. No larger cell was tried, and no second code has repeated a film.", "lab_check": "Against seven measured couplings of Zn, Ga and O in crystalline oxides and hydroxides, r²SCAN's median miss was 20%, which misses our bar of 15%, LAK's 20% and HSE06's 18%. r²SCAN's were 20 to 26% too small at three Ga, 43% at the one Zn, and up to 17% too large at three O. With semicore potentials, which we tried afterwards, its median miss was 18%. We found none at In or H, or in a film.", "series": "Quadrupole couplings: single H atoms in oxygen vacancies in amorphous In–Ga–Zn oxide (In:Ga:Zn = 1:4:1)", "cell": {"name": "cell 4, site 112", "atoms_with_no_defect": "In12 Ga48 Zn12 O102", "side_Å": 12.87, "film's_density_g/cm³": 5.53}, "charge": "−1", "hydrogen_is": "H on metal", "metals_about_the_vacant_site_in_the_perfect_film": "Ga2Zn", "atoms_within_4_Å_of_the_defect_or_described_below,_by_their_numbers_in_this_cell,_xyz_in_Å": "the vacant site: -0.50 0.87 0.48; H 173: 0.00 0.00 0.00; Zn 69: -1.72 1.37 -0.36; Ga 51: -0.12 -0.84 1.32; Ga 53: -0.09 2.44 1.06; O 126: -0.70 -2.42 0.66; O 144: 1.47 -0.40 2.15; O 106: -1.34 -1.44 -1.79; O 153: 1.84 2.15 1.08; O 91: -1.39 -0.48 2.72; O 113: -3.08 0.00 -0.05; Ga 54: 2.67 0.44 1.04; O 100: -0.35 2.38 2.95; Ga 50: -0.01 -2.63 -1.22; O 130: 1.75 -2.27 -0.71; O 134: -1.48 2.87 -1.76; Ga 36: -1.71 1.21 3.41; O 103: 3.22 0.10 -0.63; O 85: -0.38 4.33 0.89; O 160: -3.35 1.51 2.64; Ga 27: -4.10 0.28 1.43; In 5: -3.10 -1.97 -0.87; O 123: 0.07 0.66 -3.78; Ga 31: -1.00 4.45 -0.88; Ga 37: 3.24 -1.55 -1.62", "about_this_form": ["Its H is bonded as at charge +1, and metals nearby trap the two further electrons. Except in Ga-rich films with no In, such forms nearly always lie over their site's form at +1 in HSE06, even with the Fermi level at the conduction edge."], "nuclei": [{"nucleus": "²H of atom 173", "is": "an H on metal", "neighbours_(and_how_many_O_each_metal_has)": "Ga at 1.57 Å (3 O), Zn at 2.23 Å (2 O); nearest O at 2.60 and 2.63 Å", "C_Q_MHz": {"r²SCAN": 0.071, "LAK": 0.074, "HSE06": 0.072}, "η": {"r²SCAN": 0.08, "LAK": 0.07, "HSE06": 0.09}}, {"nucleus": "¹⁷O of atom 106", "is": "the most changed O within 4 Å", "neighbours_(and_how_many_O_each_metal_has)": "Ga at 1.87 Å (5 O), In at 2.06 Å (5 O), In at 2.13 Å (6 O)", "from_the_defect_Å": 2.66, "in_the_perfect_film": "Ga at 1.94 Å (5 O), In at 2.16 Å (6 O), Zn at 2.17 Å (4 O), In at 2.17 Å (5 O)", "moved_from_there_Å": 0.35, "in_the_perfect_film_in_r²SCAN": {"C_Q_MHz": -2.98, "η": 0.55}, "C_Q_MHz": {"r²SCAN": 4.72, "LAK": 4.43, "HSE06": 4.95}, "η": {"r²SCAN": 0.5, "LAK": 0.52, "HSE06": 0.48}}, {"nucleus": "⁷¹Ga of atom 51", "is": "the nearest metal to an H on metal", "neighbours": "O at 1.81, 1.85 and 1.93 Å; H at 1.57 Å; nearest metal Ga at 3.08 Å", "from_the_defect_Å": 1.57, "in_the_perfect_film": "O at 1.79, 1.83, 1.87 and 1.88 Å; nearest metal Ga at 3.10 Å", "moved_from_there_Å": 0.26, "in_the_perfect_film_in_r²SCAN": {"C_Q_MHz": -19.5, "η": 0.47}, "C_Q_MHz": {"r²SCAN": 28.5, "LAK": 28.5, "HSE06": 29.3}, "η": {"r²SCAN": 0.26, "LAK": 0.26, "HSE06": 0.27}}, {"nucleus": "⁷¹Ga of atom 53", "is": "a metal with a share of the trapped electrons", "neighbours": "O at 1.91, 1.92 and 1.95 Å; nearest metal Zn at 2.41 Å", "from_the_defect_Å": 1.73, "in_the_perfect_film": "O at 1.81, 1.83, 1.85 and 1.87 Å; nearest metal Ga at 3.08 Å", "moved_from_there_Å": 0.31, "s_electrons_gained_in_r²SCAN": 0.16, "in_the_perfect_film_in_r²SCAN": {"C_Q_MHz": -13.5, "η": 0.95}, "C_Q_MHz": {"r²SCAN": -25.5, "LAK": -26.8, "HSE06": -26.7}, "η": {"r²SCAN": 0.43, "LAK": 0.41, "HSE06": 0.41}}, {"nucleus": "⁶⁷Zn of atom 69", "is": "a metal with a share of the trapped electrons", "neighbours": "O at 1.96 and 2.06 Å; H at 2.23 Å; nearest metal Ga at 2.41 Å", "from_the_defect_Å": 1.56, "in_the_perfect_film": "O at 1.94, 1.98, 2.02 and 2.17 Å; nearest metal In at 3.19 Å", "moved_from_there_Å": 0.78, "s_electrons_gained_in_r²SCAN": 0.12, "in_the_perfect_film_in_r²SCAN": {"C_Q_MHz": 20.8, "η": 0.65}, "C_Q_MHz": {"r²SCAN": 36.2, "LAK": 37.0, "HSE06": 37.0}, "η": {"r²SCAN": 0.6, "LAK": 0.59, "HSE06": 0.62}}], "other_atoms_within_4_Å": {"columns": "the atom (and its neighbours), its distance from the defect in Å, C_Q in MHz in the perfect film in r²SCAN, the same here in r²SCAN, LAK and HSE06, and η here in r²SCAN", "rows": ["O 126 (InGa2) 2.60 3.75 2.84 2.61 2.97 0.84", "O 144 (Ga3) 2.63 6.46 6.12 5.75 6.31 0.18", "O 153 (Ga3) 2.74 5.83 6.11 5.71 6.27 0.39", "O 91 (Ga3) 2.77 5.80 6.07 5.75 6.25 0.06", "O 113 (InGaZn) 2.77 5.16 5.77 5.43 5.95 0.21", "Ga 54 (4 O) 2.90 -22.6 -22.6 -22.5 -23.5 0.56", "O 100 (Ga3) 2.90 4.84 4.18 3.87 4.38 0.69", "Ga 50 (5 O) 2.90 13.3 13.6 13.5 13.9 0.78", "O 130 (Ga2Zn) 2.96 4.92 4.92 4.68 5.04 0.31", "O 134 (Ga2Zn2) 3.16 -3.97 -2.94 -2.83 -3.08 0.51", "Ga 36 (4 O) 3.19 -15.0 -12.7 -12.6 -13.2 0.76", "O 103 (InGa2) 3.28 5.16 5.24 4.80 5.47 0.64", "O 85 (InGa2) 3.49 5.46 4.26 4.04 4.41 0.43", "O 160 (Ga3) 3.63 5.23 5.21 4.84 5.44 0.04", "Ga 27 (4 O) 3.77 23.3 19.1 19.1 19.9 0.41", "In 5 (5 O) 3.78 -260 -293 -289 -310 0.70", "O 123 (In2Zn) 3.84 5.45 5.57 5.02 5.89 0.46", "Ga 31 (4 O) 3.86 11.1 -9.5 -9.6 -9.9 0.98", "Ga 37 (5 O) 3.94 9.4 9.9 9.9 10.3 0.44"]}, "run_times": ["r²SCAN ground state, with core levels and field gradients, in VASP, 2 runs (174 atoms): 724 to 909 s each on 16 vCPUs (Intel Xeon).", "LAK ground state, with core levels and field gradients, in VASP (174 atoms): 866 s on 16 vCPUs (Intel Xeon).", "HSE06 ground state, with core levels and field gradients, in VASP (174 atoms): 3,586 s on 16 vCPUs (AMD EPYC)."]}